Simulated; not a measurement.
{"formula": "BaCoO2Br", "space_group": "Cmcm", "property": "band gap", "method": {"name": "HSE06, without phonons or spin–orbit coupling", "program": "dft", "known_error": "In our tests on 44 magnetic insulators of 3d metals, HSE06 missed the measured gap, mostly an edge of absorption, by 0.7 eV on average, and was usually too wide."}, "notes": ["HSE06's band edges were sought on its k-mesh, at points where the ground state's bands lie at or near their edges, and where its own levels pointed to a narrower gap. So a place that symmetry doesn't fix is usually taken from those bands, and is only rough.", "Excitations within a partly filled d shell can absorb light far below this gap.", "Coordinates of k are in the reciprocal axes of the conventional cell.", "The remaining notes are on the crystal's structure and ground state.", "r²SCAN+U can choose the wrong magnetic order, or give one to a crystal that really has none."], "values": {"band_gap_eV": 3.68, "gap_type": "direct", "valence_top_at": "near k = (0.46, 0.01, 0.5)", "conduction_bottom_at": "near k = (0.46, 0.01, 0.5)", "least_direct_gap_eV": 3.68, "sizes_of_the_largest_moments_within_atomic_spheres_μB": {"Co": 1.73}}, "structure": {"cell": {"a": 5.84, "b": 13.941, "c": 5.414}, "sites": [["Ba", "4c", 0, 0.1199, 0.25], ["Co", "4c", 0, 0.492, 0.25], ["O", "8e", 0.2889, 0, 0], ["Br", "4c", 0, 0.7436, 0.25]], "relaxed_in": "r²SCAN+U (U = 2.3 eV on Co)", "starting_structure": "a calculated one from the Alexandria database"}, "ground_state": {"method": "r²SCAN+U", "program": "dft", "energy_above_hull_meV_per_atom": 15, "band_gap_eV": 2.17, "magnetic_order": "antiferromagnetic"}, "notes_on_the_results": {"notes": ["The conduction bands are as low at the zone-boundary point k = (0.5, 0.5, 0.5), to within 0.01 eV.", "The remaining notes are on the crystal's structure and ground state.", "One compound that might be among its lowest competing phases, Ba₂Co₄O₇Br (structure by analogy, space group R-3m, with 28 atoms in its primitive cell), went uncalculated, so the energy above the hull may be too low."]}, "run_times": {"this_property": ["HSE06 single point with band energies (10 atoms, 36 k-points, bands at 5 k-points, spin-polarised): 22 s on 16 vCPUs (AMD EPYC)."]}}